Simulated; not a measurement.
{"formula": "Y2S", "space_group": "P-3m1", "property": "plasma frequency and Fermi velocity", "method": {"name": "r²SCAN+rVV10", "program": "The DFT code and BoltzTraP2 26.3.1", "known_error": "In our tests on 28 metals, its plasma frequencies missed the measured ones by 13% in the median and were mostly too high, most of all in the magnets Fe and FeSn, at 1.7 and 2.6 times the measured."}, "notes": ["BoltzTraP2 interpolated the bands from 744 irreducible k-points. The sums over the Fermi surface are at 300 K, without spin–orbit coupling. The plasma frequency is Drude's, unscreened. All electrons are taken to have one mean free path λ, which isn't calculated. Correlations that make electrons heavier are left out.", "These are the figures of the magnetic order that is given, and can change much with that order."], "caution": "The crystal's structure or ground state is in some doubt; see the notes after the results.", "structure": {"cell": {"a": 3.773, "c": 18.812}, "sites": [["Y", "2c", 0, 0, 0.2458], ["Y", "2d", "1/3", "2/3", 0.0865], ["Y", "2d", "1/3", "2/3", 0.4202], ["S", "1a", 0, 0, 0], ["S", "2d", "1/3", "2/3", 0.6675]], "relaxed_in": "r²SCAN+rVV10", "starting_structure": "a calculated one from the Alexandria database"}, "values": {"plasma_frequency_eV": 1.73, "rms_fermi_velocity_1e5_m_per_s": 2.41, "resistivity_times_mean_free_path_1e-16_ohm_m2": 45.1, "lowest_plasma_frequency_eV": 1.43, "highest_plasma_frequency_eV": 1.86, "resistivity_times_mean_free_path_along_best_axis_1e-16_ohm_m2": 37.2, "resistivity_times_mean_free_path_along_worst_axis_1e-16_ohm_m2": 78.4}, "ground_state": {"method": "r²SCAN+rVV10", "program": "dft", "energy_above_hull_meV_per_atom": 31, "magnetic_order": "antiferromagnetic"}, "notes_on_the_results": {"notes": ["The plasma frequency is 1.86 eV in the ab plane and 1.43 along c, with a root mean square of 1.73. On their own k-mesh, these sums have 0.51 states per eV and atom at the Fermi level.", "The resistivity times λ is 37.2 × 10⁻¹⁶ Ω m² in the ab plane and 78.4 along c, with a harmonic mean of 45.1.", "The remaining notes are on the crystal's structure and ground state.", "Another structure of this formula, one from OQMD in space group P4/nmm, lies 22 meV per atom below the crystal.", "DFT often gives a metal weak moments that the real one lacks, so this one's may not be real."]}, "run_times": {"this_property": ["r²SCAN+rVV10 single point with band energies, 7 runs (9 atoms, 450 k-points, spin-polarised): from 25 s (bands at 38 k-points) to 4.1 min (bands at 320 k-points) on 16 vCPUs, summing to 8.1 min.", "BoltzTraP2, band interpolation and Boltzmann transport, 4 runs (9 atoms, 12 bands): from 4 s (101 irreducible k-points) to 9 s (744 irreducible k-points) on 4 vCPUs (AMD EPYC), summing to 22 s.", "Together these used 2.2 vCPU-hours."]}}